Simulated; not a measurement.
{"formula": "BaV2SiO8", "space_group": "P-3", "property": "phonon spectrum", "method": {"name": "harmonic phonons by finite displacements in r²SCAN", "program": "The DFT code for the forces and phonopy 4.13 for the interpolation, with our own scripts for the force constants and sums", "known_error": "In our tests of r²SCAN on insulators without moments, the highest optical frequency at Γ, without any longitudinal shift, was typically 1.3% from the measured one (91 crystals) and the entropy at 298 K 1.2% (62), with nine in ten within about 6 and 4%, but one soft polar mode was 30% too low."}, "notes": ["The force constants are from frozen waves at 4 distinct wavevectors, on a superlattice that is at least 10 Å across.", "The LO–TO splitting is from Born charges and ε∞ found by perturbation theory with r²SCAN.", "The optical frequencies at Γ are without the shift of the longitudinal modes.", "The sums over the modes are given whether or not the crystal survives to each temperature, and leave out anharmonicity and thermal expansion.", "An instability between the calculated wavevectors could be missed, as could a weak one to a uniform strain.", "The Debye temperature is that of a Debye spectrum with the same mean frequency, and can lie far from the usual one, which rests on the sound waves.", "The dispersion's lines are in the reciprocal axes of the conventional cell, and run from Γ up to the wave that doubles the primitive cell. A point with * is interpolated, which is least sure for the lowest branches, and can make a real mode imaginary. At ζ = 0 the longitudinal modes have their shift for that direction.", "The remaining notes are on the crystal's structure and ground state.", "In our tests on thirteen oxides of pentavalent V, the gap in r²SCAN was from 13% narrower than the measured one to 30% wider, and more often wider."], "values": {"has_imaginary_modes": false, "highest_frequency_cm-1": 1041, "optical_frequencies_at_gamma_cm-1": [84, 84, 108, 108, 134, 153, 214, 214, 230, 230, 273, 279, 334, 334, 350, 404, 404, 415, 415, 460, 460, 467, 542, 542, 586, 769, 769, 852, 852, 883, 945, 966, 1006], "highest_longitudinal_frequency_at_gamma_cm-1": 1009, "frequencies_at_zone_boundary_cm-1": {"L": [49, 76, 102, 103, 110, 120, 164, 188, 196, 214, 224, 262, 264, 275, 279, 321, 347, 356, 374, 374, 389, 417, 440, 458, 492, 537, 568, 572, 776, 853, 889, 894, 901, 926, 959, 1035], "A": [54, 54, 75, 75, 95, 101, 101, 115, 173, 186, 186, 254, 254, 268, 280, 338, 338, 351, 406, 406, 409, 409, 458, 458, 462, 544, 544, 653, 768, 768, 852, 852, 943, 956, 1006, 1008], "M": [58, 73, 77, 102, 116, 128, 159, 180, 186, 224, 230, 266, 271, 274, 288, 319, 336, 353, 371, 373, 388, 414, 435, 465, 501, 537, 562, 586, 777, 852, 877, 887, 914, 926, 959, 1041]}, "dispersion_cm-1": {"(ζ, 0, 0)": {"ζ = 0": [0, 0, 0, 84, 97, 108, 108, 134, 153, 214, 214, 230, 230, 273, 279, 334, 339, 350, 404, 415, 415, 460, 460, 467, 472, 542, 586, 601, 769, 769, 852, 883, 945, 966, 992, 1006], "ζ = 1/4*": [46, 57, 69, 98, 108, 124, 128, 155, 176, 200, 210, 243, 247, 288, 297, 322, 333, 342, 389, 400, 412, 441, 447, 463, 485, 543, 561, 593, 773, 820, 852, 891, 934, 949, 962, 1033], "ζ = 1/2": [58, 73, 77, 102, 116, 128, 159, 180, 186, 224, 230, 266, 271, 274, 288, 319, 336, 353, 371, 373, 388, 414, 435, 465, 501, 537, 562, 586, 777, 852, 877, 887, 914, 926, 959, 1041]}, "(ζ, ζ, 0)": {"ζ = 0": [0, 0, 0, 84, 97, 108, 108, 134, 153, 214, 214, 230, 230, 273, 279, 334, 339, 350, 404, 415, 415, 460, 460, 467, 472, 542, 586, 601, 769, 769, 852, 883, 945, 966, 992, 1006], "ζ = 1/3*": [61, 71, 71, 104, 164, 167, 167, 177, 177, 227, 227, 240, 268, 282, 282, 323, 323, 327, 375, 406, 418, 418, 433, 433, 500, 553, 553, 561, 825, 825, 890, 896, 896, 937, 937, 1040], "ζ = 1/2": [58, 73, 77, 102, 116, 128, 159, 180, 186, 224, 230, 266, 271, 274, 288, 319, 336, 353, 371, 373, 388, 414, 435, 465, 501, 537, 562, 586, 777, 852, 877, 887, 914, 926, 959, 1041]}, "(0, 0, ζ)": {"ζ = 0": [0, 0, 0, 84, 84, 108, 108, 153, 163, 214, 214, 230, 230, 273, 279, 334, 334, 351, 404, 404, 415, 415, 460, 460, 467, 542, 542, 651, 769, 769, 852, 852, 945, 953, 1006, 1009], "ζ = 1/4*": [38, 38, 56, 77, 77, 106, 106, 139, 169, 197, 197, 245, 245, 271, 280, 336, 336, 351, 405, 405, 413, 413, 459, 459, 465, 543, 543, 652, 769, 769, 852, 852, 944, 954, 1006, 1008], "ζ = 1/2": [54, 54, 75, 75, 95, 101, 101, 115, 173, 186, 186, 254, 254, 268, 280, 338, 338, 351, 406, 406, 409, 409, 458, 458, 462, 544, 544, 653, 768, 768, 852, 852, 943, 956, 1006, 1008]}}, "density_of_states": {"bin_width_cm-1": 100, "percent_of_modes": [9, 16, 15, 15, 14, 8, 0, 3, 8, 8, 3]}, "mean_frequency_cm-1": 429, "mean_frequency_by_element_cm-1": {"Ba": 84, "V": 435, "Si": 473, "O": 465}, "debye_temperature_of_the_mean_frequency_K": 823, "widest_gap_cm-1": 115, "branch_groups": [{"branches": 25, "range_cm-1": [0, 501], "kinetic_energy_percent": {"O": 67, "V": 16, "Ba": 12}}, {"branches": 3, "range_cm-1": [536, 653], "kinetic_energy_percent": {"Si": 58, "O": 32, "V": 10}}, {"branches": 8, "range_cm-1": [768, 1041], "kinetic_energy_percent": {"O": 79, "V": 20}}], "zero_point_energy_meV_per_atom": 79.8, "vibrational_free_energy_meV_per_atom": {"50 K": 80, "100 K": 78, "200 K": 69, "298 K": 53, "600 K": -28, "1000 K": -190}, "vibrational_entropy_J_per_K_mol_atoms": {"50 K": 1.6, "100 K": 5.1, "200 K": 12.3, "298 K": 18.5, "600 K": 32.5, "1000 K": 44.4}, "isochoric_heat_capacity_J_per_K_mol_atoms": {"50 K": 3.1, "100 K": 7.3, "200 K": 13.7, "298 K": 17.4, "600 K": 22.2, "1000 K": 23.9}, "isochoric_specific_heat_at_298_K_J_per_g_K": 0.529, "mean_on_site_force_constant_N_per_m": {"Ba": 74, "V": 833, "Si": 419, "O": 283}, "rms_displacement_along_one_axis_at_298_K_Å": {"Ba": 0.105, "V": 0.071, "Si": 0.072, "O": 0.101}, "rms_displacement_along_one_axis_at_0_K_Å": {"Ba": 0.041, "V": 0.037, "Si": 0.042, "O": 0.06}, "rms_displacement_by_axis_at_298_K_Å": {"Ba": {"c": 0.082, "perpendicular to c": 0.114}, "V": {"c": 0.075, "perpendicular to c": 0.069}, "Si": {"c": 0.081, "perpendicular to c": 0.067}, "O": {"c": 0.102, "perpendicular to c": 0.1}}}, "structure": {"cell": {"a": 5.181, "c": 7.133}, "sites": [["Ba", "1a", 0, 0, 0], ["V", "2d", "1/3", "2/3", 0.285], ["Si", "1b", 0, 0, 0.5], ["O", "2d", "1/3", "2/3", 0.0532], ["O", "6g", 0.0841, 0.3065, 0.3522]], "relaxed_in": "r²SCAN", "starting_structure": "a calculated one from the Alexandria database"}, "ground_state": {"method": "r²SCAN", "program": "dft", "energy_above_hull_meV_per_atom": 36, "magnetic_order": "none"}, "notes_on_the_results": {"notes": ["The zone's boundary is listed only where a wave doubles the cell. The softest mode there has 73% of its kinetic energy on Ba and 20% on O, and moves the atoms mostly perpendicular to c. Ba moves furthest."]}, "run_times": {"this_property": ["r²SCAN single point, 60 runs: from 8 s (12 atoms, 72 k-points) to 28 s (24 atoms, 36 k-points) on 4 vCPUs, summing to 23 min.", "r²SCAN DFPT permittivity and Born charges with their ground state (12 atoms, 72 k-points, further k-points of its own for the field's response): 9 s on 16 vCPUs (AMD EPYC).", "phonopy, phonon spectrum and thermal properties from given force constants (12 atoms): 6 s on 4 vCPUs (AMD EPYC).", "phonopy, phonon density of states from given force constants (12 atoms): 4 s on 4 vCPUs (AMD EPYC).", "phonopy, phonon dispersion from given force constants (12 atoms): 2 s on 4 vCPUs (AMD EPYC).", "Together these used 93 vCPU-minutes."]}}